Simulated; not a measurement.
{"formula": "BaCa5Te6", "space_group": "C2/m", "property": "electronic permittivity and Born charges", "method": {"name": "HSE06 perturbation theory, with the ions held, on the structure from r²SCAN+rVV10", "program": "dft", "known_error": "In our tests of HSE06 on 19 crystals without moments, the electronic permittivity was typically 2% from the measured one, and at worst 35% too low."}, "notes": ["The indices and the reflectance, at normal incidence, hold well below the gap and above the vibrations, and the polarisability is by Clausius and Mossotti's relation. A single permittivity is a mean over directions, and the single index and the reflectance follow from the mean electronic permittivity. The principal indices are listed lowest first, and the birefringence is their spread.", "Tensors have x along a and y in the plane of a and b, and a Born tensor is that of the atom at its site's listed position, with a row for each direction of the field. An element's sites are numbered in the structure's order.", "The structure's stability wasn't tested in HSE06.", "The values leave out spin–orbit coupling.", "The remaining notes are on the crystal's structure and ground state.", "The gap in r²SCAN+rVV10 is typically 20 to 30% too narrow, by our tests.", "With spin–orbit coupling a gap in r²SCAN+rVV10 is usually too narrow, so it needn't be nearer the real one than the gap without."], "values": {"electronic_permittivity": 5.75, "refractive_index": 2.4, "principal_refractive_indices": [2.397, 2.398, 2.398], "birefringence": 0.001, "reflectance_below_the_gap": 0.169, "electronic_polarisability_Å3_per_formula_unit": 59.4, "electronic_permittivity_tensor": [[5.75, 0, 0], [0, 5.75, 0], [0, 0, 5.75]], "born_charges_e": [{"site": "Ba", "mean": 2.55, "tensor": [[2.55, 0, 0.01], [0, 2.58, 0], [0.01, 0, 2.51]]}, {"site": "Ca1", "mean": 2.35, "tensor": [[2.29, 0, -0.05], [0, 2.46, 0], [-0.04, 0, 2.29]]}, {"site": "Ca2", "mean": 2.37, "tensor": [[2.33, 0, 0], [0, 2.32, 0], [0, 0, 2.47]]}, {"site": "Ca3", "mean": 2.35, "tensor": [[2.42, 0, 0.03], [0, 2.33, 0], [0.03, 0, 2.29]]}, {"site": "Te1", "mean": -2.39, "tensor": [[-2.39, 0, -0.02], [0, -2.38, 0], [-0.02, 0, -2.4]]}, {"site": "Te2", "mean": -2.39, "tensor": [[-2.39, -0.01, 0], [0, -2.4, 0.02], [0, 0.02, -2.38]]}]}, "structure": {"cell": {"a": 7.926, "b": 13.724, "c": 7.918, "beta": 109.57}, "sites": [["Ba", "2a", 0, 0, 0], ["Ca", "2d", 0, 0.5, 0.5], ["Ca", "4g", 0, 0.3323, 0], ["Ca", "4h", 0, 0.1632, 0.5], ["Te", "4i", 0.2622, 0, 0.7416], ["Te", "8j", 0.2391, 0.3257, 0.7414]], "relaxed_in": "r²SCAN+rVV10", "starting_structure": "a calculated one from the Alexandria database"}, "ground_state": {"method": "r²SCAN+rVV10", "program": "dft", "energy_above_hull_meV_per_atom": 25, "magnetic_order": "none"}, "run_times": {"this_property": ["HSE06 single point (12 atoms, 18 k-points): 36 s on 16 vCPUs (Intel Xeon).", "HSE06 DFPT permittivity and Born charges with their ground state (12 atoms, 18 k-points, further k-points of its own for the field's response): 3.0 min on 32 vCPUs (Intel Xeon).", "Together these used 1.8 vCPU-hours."]}}